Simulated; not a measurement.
{"formula": "Sr2NiIrO6", "space_group": "P1", "property": "piezoelectric response", "method": {"name": "r²SCAN+U (U = 2.4 eV on Ni), from the Berry phases and stresses of strained cells, the Born charges and the vibrations at Γ, at 0 K, with those charges from Berry phases, and with the electronic permittivity in PBEsol+U (U = 2.5 eV on Ir and 6.2 eV on Ni), in its magnetic order", "program": "dft", "known_error": "In our tests of r²SCAN on three crystals like wurtzite, d₃₃ was 2 to 20% from the measured one, and a soft crystal's coefficients, or those whose electrons' and atoms' parts largely cancel, can be much further off; none of those tests was on a magnet."}, "notes": ["The coefficients are the independent ones of one domain, in Voigt's notation, with x along a and y in the plane of a and b. e is for a held strain, and d for a free crystal.", "The values leave out spin–orbit coupling.", "The remaining notes are on the crystal's structure and ground state.", "The crystal's structure is within 0.1 Å of space group C2/m.", "With spin–orbit coupling a gap in r²SCAN+U is usually too narrow, so it needn't be nearer the real one than the gap without.", "The magnetic orders were compared without spin–orbit coupling, which is strong on Ir, and can change which is lowest.", "r²SCAN+U can choose the wrong magnetic order, or give one to a crystal that really has none."], "caution": "Some of these results are doubtful; see the notes after them.", "structure": {"cell": {"a": 5.537, "b": 5.543, "c": 5.554, "alpha": 60.86, "beta": 60.31, "gamma": 60.15}, "sites": [["Sr", "1a", 0, 0, 0], ["Sr", "1a", 0.4992, 0.506, 0.4954], ["Ni", "1a", 0.7492, 0.7511, 0.7495], ["Ir", "1a", 0.2497, 0.2521, 0.2484], ["O", "1a", 0.0096, 0.4417, 0.5451], ["O", "1a", 0.0411, 0.9766, 0.4595], ["O", "1a", 0.464, 0.5241, 0.0306], ["O", "1a", 0.4888, 0.0704, 0.9456], ["O", "1a", 0.5244, 0.9859, 0.4587], ["O", "1a", 0.9676, 0.5239, 0.0448]], "relaxed_in": "r²SCAN+U (U = 2.4 eV on Ni)", "starting_structure": "a calculated one from the Materials Project"}, "values": {"largest_longitudinal_e_C_per_m2": 0.63, "largest_longitudinal_d_pC_per_N": null, "largest_shear_d_pC_per_N": null, "size_of_hydrostatic_d_pC_per_N": 0.4, "largest_longitudinal_g_mV_m_per_N": null, "largest_thickness_coupling_k2_percent": null, "largest_shear_thickness_coupling_k2_percent": null, "largest_clamped_film_e31f_C_per_m2": 1.17, "largest_harvesting_figure_GPa": null, "e_C_per_m2": {"e11": -0.03, "e12": -0.12, "e13": 0.03, "e14": 0.08, "e15": -0.42, "e16": 0.18, "e21": -0.05, "e22": 0.05, "e23": -0.05, "e24": 0.03, "e25": 0.08, "e26": -0.53, "e31": 0.07, "e32": -0.09, "e33": 0.0, "e34": -0.14, "e35": 0.24, "e36": 0.11}, "d_pC_per_N": null}, "ground_state": {"method": "r²SCAN+U", "program": "dft", "energy_above_hull_meV_per_atom": 0, "magnetic_order": "antiferromagnetic"}, "notes_on_the_results": {"notes": ["Perturbation theory here doesn't take r²SCAN with spin, so the electronic permittivity, on which k² and g rest in part, is PBEsol+U's. HSE06 gave no electronic permittivity. The response to a field didn't converge with the k-points of our usual mesh, and no finer one was run. So PBEsol stood in for HSE06, with a U of 2.5 eV on Ir and 6.2 eV on Ni. In our tests PBEsol+U's value was 8 to 34% above HSE06's in seven magnets, and 81% in one with a narrow gap, so it doesn't compare well with another crystal's in HSE06.", "Elastic constants, with the atoms free and no field: C₁₁ = 246, C₁₂ = 95.3, C₁₃ = 100, C₂₂ = 251, C₂₃ = 111, C₃₃ = 250, C₄₄ = 69.7, C₅₅ = 13.1 and C₆₆ = 21.4 GPa, among others.", "The longitudinal e is largest in size along (x, y, z) = (0.65, −0.74, 0.20), at −0.63 C/m². Of that, +0.01 comes from the electrons with the atoms held, and −0.64 from the atoms' shifts, to which the vibration at 69 cm⁻¹ (96% O, by kinetic energy) gives −0.55.", "The coupling k² of a plate's longitudinal thickness vibration is too unsure to count as a result, since a strain or a vibration is so soft that a small error in its stiffness would change it by more than a quarter. A shear thickness vibration's k² is too unsure to count as a result, since a small error in the forces would change it by more than a quarter.", "In a film that its substrate holds in the plane, the transverse coefficient e₃₁,f, which is the charge on its faces for a stretch in the plane, is up to 1.17 C/m² in size, with the film's normal along (x, y, z) = (0.87, −0.49, 0.10). With that normal, e₃₁,f is +1.17 C/m² for a stretch along (x, y, z) = (0.44, 0.66, −0.61), against +0.12 for one across that. Of the +1.17, −0.01 comes from the electrons with the atoms held, and +1.18 from the atoms' shifts, to which the vibration at 69 cm⁻¹ (96% O, by kinetic energy) gives +1.02. Its square over the permittivity is too unsure to count as a result, since a small error in the forces would change that by more than a quarter.", "The strain coefficients d are too unsure to count one by one, since together they would change by more than a quarter with C₁₁, C₂₂, … C₆₆ each 1 GPa stiffer and the vibrations stiffer by their likely error. Most of that change comes from the vibrations, the lowest of which is at 69 cm⁻¹. So stiffened, the largest longitudinal d would be 9.2 pC/N, a plate's largest voltage coefficient g would be 47.7 mV m/N and the largest shear coefficient would be 19.0 pC/N. The hydrostatic coefficient, which is the polarisation that an equal pressure on all sides gives, is less sensitive, and is 0.4 pC/N in size.", "Those oversensitive figures came out as follows: the longitudinal k² 1.1%, the shear k² 8.3%, e₃₁,f²/ε 7.2 GPa, the largest longitudinal d 20.1 pC/N, a plate's largest g 97.7 mV m/N and the largest shear coefficient 42.5 pC/N.", "For comparison, the crystal was relaxed again and calculated wholly in PBEsol, with a U of 2.5 eV on Ir and 6.2 eV on Ni. Its volume there is 0.9% smaller. That gives a largest longitudinal e of 0.45 C/m² and d of 10.2 pC/N, though a small error in the forces would change that d by more than a quarter. That relaxation, and any run in PBEsol with phonons or Berry phases, count in this record's times, but not in its values.", "The remaining notes are on the crystal's structure and ground state.", "The crystal's relaxation began in space group I4/m with 10 atoms in the primitive cell, and didn't keep that symmetry.", "The crystal has moments on Ir, which has no U, and in our tests on such compounds the gap in r²SCAN+U was typically a third of HSE06's."]}, "run_times": {"this_property": ["r²SCAN+U finite-difference Γ-point phonons with their ground state (20 atoms, 108 k-points, spin-polarised): 87 min on 16 vCPUs (AMD EPYC).", "r²SCAN+U single point with Berry-phase polarisation, 134 runs (20 atoms, spin-polarised): from 2.3 min (196 k-points) to 7.2 min (320 k-points) on 16 vCPUs (AMD EPYC), summing to 8.0 h.", "HSE06 single point (20 atoms, 32 k-points, spin-polarised): 4.0 min on 16 vCPUs (AMD EPYC).", "HSE06 DFPT permittivity and Born charges with their ground state (20 atoms, 32 k-points, spin-polarised): 36 min on 32 vCPUs (AMD EPYC).", "PBEsol+U single point (20 atoms, 32 k-points, spin-polarised): 46 s on 4 vCPUs (AMD EPYC).", "PBEsol+U single point, 3 runs (20 atoms, spin-polarised): from 61 s to 99 s (both of those: 168 k-points) on 16 vCPUs, summing to 3.7 min.", "PBEsol+U single point with band energies, 4 runs (20 atoms, 168 k-points, spin-polarised): from 91 s (bands at 68 k-points) to 2.5 min (bands at 284 k-points) on 16 vCPUs (AMD EPYC), summing to 7.9 min.", "PBEsol+U DFPT permittivity and Born charges with their ground state (20 atoms, 168 k-points, 384-point k-mesh for the field's response in a reduced basis, spin-polarised): 9.9 min on 32 vCPUs (AMD EPYC).", "PBEsol+U relaxation (20 atoms, 90 k-points, spin-polarised, 7 steps): 4.2 min on 16 vCPUs (Intel Xeon).", "PBEsol+U DFPT Γ-point phonons, permittivity and Born charges with their ground state (20 atoms, 168 k-points, 384-point k-mesh for the field's response in a reduced basis, spin-polarised): 1.7 h on 32 vCPUs (AMD EPYC).", "PBEsol+U single point with Berry-phase polarisation, 13 runs (20 atoms, 320 k-points, spin-polarised): 4.7 to 7.0 min each on 16 vCPUs (AMD EPYC), summing to 71 min.", "Together these used 256 vCPU-hours."]}}